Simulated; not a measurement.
{"formula": "ZrOTe", "space_group": "P4/nmm", "property": "point defect", "of": {"defect": "interstitial O"}, "method": {"name": "r²SCAN+rVV10 supercell at one k-point, searched from several starting structures in PBEsol, corrected for its size, and set against HSE06's band edges", "program": "VASP 6.6.1, with our DFT code for the band edges and the permittivity, and pydefect 0.10.1 for the correction"}, "notes": ["Charges from 0 to −2 were calculated, in a supercell of 48 atoms whose images lie 10.3 Å apart. There, at one mean-value k-point, away from Γ, VASP relaxed nine defect structures with PBEsol, and then, with r²SCAN+rVV10, the best at each charge that the defect held. A relaxation stops, often at its first step in the second functional, once it is predicted to gain under 4 meV more in the first or 8 meV in the second, and that gain is counted. One that runs out of steps may have up to 50 meV left. The size correction (after Kumagai and Oba) uses a static permittivity of 11 to 24 by axis.", "O₂ is taken as no richer than at 1000 K and 1 bar, and all else is at 0 K.", "Only its likeliest places were calculated, so a lower one may have been missed. Only the nearest neighbours are listed, so longer bonds may be left out.", "The remaining notes are on the crystal's structure and ground state.", "With spin–orbit coupling a gap in r²SCAN+rVV10 is usually too narrow, so it needn't be nearer the real one than the gap without."], "caution": "The crystal's structure or ground state is in some doubt; see the notes after the results.", "structure": {"origin_choice": 2, "cell": {"a": 3.646, "c": 8.987}, "sites": [["Zr", "2c", 0.25, 0.25, 0.1334], ["O", "2a", 0.75, 0.25, 0], ["Te", "2c", 0.25, 0.25, 0.6818]], "relaxed_in": "r²SCAN+rVV10", "starting_structure": "a calculated one from the Alexandria database"}, "values": {"host_band_gap_eV": 1.29, "stable_charges": [0], "further_charges_may_be_stable": true, "transition_levels": [], "formation_energy_with_fermi_level_at_valence_band_top_eV": {"0": 1.91, "-2": 5.01}, "formation_energy_with_fermi_level_in_mid_gap_eV": 1.91, "growth_for_these_energies": {"favours_the_defect": "most", "chemical_potentials_from_elements_at_0_K_eV": {"O": -4.27}, "in_equilibrium_with": ["the phases into which the crystal would decompose, in its place", "solid ZrO₂ from the Materials Project", "solid ZrTe₂ from the Materials Project", "solid ZrTe₃ from the Materials Project"]}, "opposite_growth": {"chemical_potentials_from_elements_at_0_K_eV": {"O": -5.03}, "in_equilibrium_with": ["the phases into which the crystal would decompose, in its place", "solid ZrO₂ from the Materials Project", "solid ZrTe₂ from the Materials Project", "solid Zr₅Te₈ (structure by analogy)"], "adds_to_formation_energy_eV": 0.76}}, "ground_state": {"method": "r²SCAN+rVV10", "program": "our DFT code", "energy_above_hull_meV_per_atom": 21, "magnetic_order": "none"}, "notes_on_the_results": {"notes": ["Aligned by the mean electrostatic potential, HSE06's valence-band top lies 0.21 eV below r²SCAN+rVV10's, and its conduction-band bottom 0.25 eV above r²SCAN+rVV10's, whose gap is 0.84 eV with the supercell's settings. These values leave out spin–orbit coupling, which narrows the ground state's gap by 0.23 eV. Unless it is said below, a deep level stays put while those edges move, so its depth changes by that edge's shift.", "The defect is neutral at every Fermi level, with no level in the gap. No negative state was found to be stable in the gap (though the crossing (0/−2) lies only 0.26 eV inside the conduction band).", "At a charge of 0, it has 2 Zr at 2.10 Å, 1 Te at 2.20 Å and 1 O at 2.52 Å, and one Te atom has moved 1.0 Å away from it.", "At a charge of −2 it or the atoms near it can rearrange, but the best such structure that was found misses being stable by 0.52 eV where it comes nearest: it has 1 Zr at 1.82 Å.", "These energies put the crystal 21 meV per atom above its competing phases of other formulas, which is within the functional's error, so it is taken as level with them, which narrows the chemical potentials' range or fixes them. From its element at 0 K, whatever else that would form, it costs 4.27 eV less.", "No run was made at a positive charge, since the search stops where PBEsol shows no level of the defect's own for more holes, so such a state isn't ruled out.", "The remaining notes are on the crystal's structure and ground state.", "At its size, the gap in r²SCAN+rVV10 is typically 20 to 40% too narrow, by our tests, and can be under half the real one."], "on_the_method": {"known_error": "This sort of defect wasn't checked systematically, but donors' levels deeper than 0.1 eV were 0.4 eV from measured ones on average, and anion vacancies' 0.6 eV; formation energies were 0.5 eV off for Schottky and Frenkel pairs, nearly all in halides, and a like calculation of neutral oxygen vacancies was 0.8 eV off."}}, "run_times": {"this_property": ["Our DFT code, r²SCAN single point, 2 runs (6 atoms): 6 s (100 k-points) and 6 s (294 k-points) on 4 vCPUs (AMD EPYC).", "Our DFT code, r²SCAN single point with band energies, 2 runs (6 atoms, 196 k-points): 7 s (bands at 17 k-points) and 11 s (bands at 123 k-points) on 4 vCPUs (AMD EPYC).", "Our DFT code, HSE06 single point with band energies (6 atoms, 128 k-points, bands at 2 k-points): 37 s on 16 vCPUs (Intel Xeon).", "Our DFT code, r²SCAN single point with band energies (6 atoms, 144 k-points, bands at 4 k-points): 7 s on 4 vCPUs (Intel Xeon).", "Our DFT code, r²SCAN DFPT Γ-point phonons, permittivity and Born charges with their ground state (6 atoms, 196 k-points, 1,176-point k-mesh for the density and further k-points of its own for the field's response): 56 s on 16 vCPUs (Intel Xeon).", "pydefect, finite-size charge corrections, 5 runs: 2 s each on 4 vCPUs, summing to 10 s.", "Its runs, timed or not, include those on the perfect crystal, and any on an element, but not those behind its hull of competing phases."]}}